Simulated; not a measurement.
{"formula": "ScIr", "space_group": "Pm-3m", "property": "relaxed structure and ground state", "method": {"name": "rev-vdW-DF2", "program": "VASP 6.6.1", "in_general": "The crystal is relaxed with density functional theory in VASP, a plane-wave PAW code, using rev-vdW-DF2, a nonlocal van der Waals functional, with spin. DFT starts from a learned potential's guess (PET-MAD or PET-OMat) where that lies near the starting structure, and from the starting structure too where the guess goes far. A few collinear magnetic orders are tried wherever a moment survives, and the relaxation keeps the starting symmetry unless such an order lowers it. All this is at 0 K, for perfectly ordered crystals, without zero-point energy, spin–orbit coupling or a Hubbard U. VASP gives the energies, forces and stresses, and our own optimiser moves the atoms and the cell, with the stress corrected for the finite cutoff."}, "structure": {"cell": {"a": 3.208}, "sites": [["Sc", "1a", 0, 0, 0], ["Ir", "1b", 0.5, 0.5, 0.5]], "relaxed_in": "rev-vdW-DF2", "starting_structure": "a measured one from the Crystallography Open Database", "before_relaxation": {"space_group": "Pm-3m", "cell": {"a": 3.206}, "sites": [["Sc", "1a", 0, 0, 0], ["Ir", "1b", 0.5, 0.5, 0.5]]}}, "values": {"volume_Å3_per_atom": 16.5, "density_g_per_cm3": 11.93, "formation_energy_eV_per_atom": -1.063, "band_gap_eV": 0.0, "magnetic_order": "none"}, "measured": ["Measured at an unlisted temperature: a = 3.206 Å (Transactions of the Metallurgical Society of AIME 224, 1082, 1962; COD 1537629). The relaxed volume is 0.2% larger."], "notes_on_the_results": {"notes": ["Relaxed ScIr: space group Pm-3m, 2 atoms in the primitive cell, 16.50 Å³ per atom, 11.93 g/cm³", "Neighbours: Sc has 8 Ir at 2.78 Å and 6 Sc at 3.21 Å. Ir has 8 Sc at 2.78 Å and 6 Ir at 3.21 Å.", "Formation energy: −1.063 eV per atom, from hcp Sc (space group P6_3/mmc) and fcc Ir (space group Fm-3m).", "Magnetism: no moments. No lower state came from starting with parallel spins.", "Band gap (rev-vdW-DF2): none, as the valence and conduction bands overlap, by at least 0.58 eV. The density of states at the Fermi level, averaged over about 0.1 eV, is 0.24 per eV per atom."]}, "run_times": {"this_calculation": ["VASP, rev-vdW-DF2 single point, 3 runs (2 atoms, light settings): from 12 s (1,372 k-points) to 20 s (1,372 k-points, spin-polarised) on 16 vCPUs, summing to 50 s.", "The learned potential PET-OMat, finite-difference Hessian to precondition DFT's relaxation, 2 runs (2 atoms): 4 s each on 4 vCPUs (AMD EPYC).", "VASP, rev-vdW-DF2 relaxation, 2 runs (2 atoms): 32 s (1,372 k-points, 2 steps) and 53 s (3,456 k-points, 3 steps) on 16 vCPUs (AMD EPYC).", "VASP, rev-vdW-DF2 single point with band energies (2 atoms, 1,372 k-points, bands at 521 k-points): 37 s on 16 vCPUs (Intel Xeon).", "Together these used 46 vCPU-minutes."]}}